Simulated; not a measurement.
{"material": "amorphous SiO₂/largely crystalline HfO₂ with an oxide layer of 75% Sn and 25% Ca", "family": "dipole layers between amorphous silica and largely crystalline hafnia", "design": {"dopant": "Ca", "codopant": "Sn", "share": 75}, "added_cations_1e14_per_cm2": {"Ca": 1.81, "Sn": 5.44}, "method": "Learned potentials made this structure. NEP89 quenched the two films, and PET-MAD relaxed them, and then, with every mass set to 25 u, melted the middle of the stack at 5000 K, held it at 3200 K for 4.5 ps, cooled it to 1400 K in 9 ps and then to 100 K, and relaxed it. r²SCAN at 500 eV (PAW, Γ point, dipole correction) then relaxed it for up to 12 steps, towards 0.12 eV/Å. Atoms tagged 0 stayed where the potentials put them, and those tagged 2 moved as one body. The undoped stacks' and crystalline oxides' values were calculated beforehand in the DFT code, with the same PAW files. A threshold shift is the vacuum step of a blank, which is the same stack with a layer of HfO₂, less this stack's.", "check_against_measurements": "This method missed its check: for six elements, differences between mean shifts were 0.32 V off, where 0.25 was allowed and predicting no change gives 0.44. That supports a large change's direction, and not its size. The other quantities are unchecked. No measured shift was compared for Ca. No measured shift was compared for Sn.", "limits": "There is no silicon channel, gate metal or fixed charge, and the layer was put at the interface by hand. The potentials have no explicit long-range electrostatics. PET-MAD's energies favour large dipoles more than r²SCAN's do, so it probably exaggerates differences between layers. The slab's free faces can set its gap. The melt's height is fixed by an assumed volume for each oxide, which the added thickness mostly repeats.", "note": "This is one small glass. Its step scatters from glass to glass by 0.6 to 1.2 V, depending on the layer, so only the mean of many is a prediction. A state's shares are as the DFT code divides it among the atoms, and another division would give other shares.", "zero_of_the_shifts": "The blank only adds HfO₂ to HfO₂, which should shift nothing, yet its vacuum step lies 0.26 ± 0.05 V from that of the stack with no layer, for an unknown cause. So the zero of these shifts is unsure by about that much, and those from the blank were mostly more negative than the measured ones. This layer's mean shift is negative from the blank and positive from the stack with no layer, so the calculation doesn't show which way it moves a threshold.", "threshold_shift_of_all_cells_V": {"mean": -0.205, "standard_error": 0.081, "cells": 120, "mean_from_the_stack_with_no_layer": 0.043}, "r2SCAN": {"vacuum_step_hafnia_less_silica_eV": -1.505, "slab_gap_eV": 3.214, "highest_filled_state_shares": {"O": 0.95, "Si": 0.01, "Hf": 0.0, "Sn": 0.03, "Ca": 0.01}, "lowest_empty_state_shares": {"O": 0.62, "Si": 0.03, "Hf": 0.05, "Sn": 0.28, "Ca": 0.02}, "threshold_shift_V": -0.349, "largest_force_left_eV_per_angstrom": 0.19, "dopants": {"Ca": {"effective_coordination_number": 4.54, "oxygen_bond_angstrom": 2.349, "share_of_its_oxygens_on_Si": 0.2, "share_of_its_oxygens_on_Hf": 0.7}, "Sn": {"effective_coordination_number": 4.96, "oxygen_bond_angstrom": 2.006, "share_of_its_oxygens_on_Si": 0.38, "share_of_its_oxygens_on_Hf": 0.54}}, "Si_O_Si_bridges": 42, "oxygens_on_one_Si": 12, "O_O_bonds": 0}, "structure_from_the_learned_potentials": {"cell_angstrom": [10.5, 10.5, 29.0], "elements": "O O O O O O O O O O Si O O Si O Si O Si Si Si O O Si O Si Si O O O O O O O O O Si Si Si Si O O O O Si Si Si Si O O O O O O Si O Si Si Si O Si Si O O O Si O O O O O O O Hf O O Hf O O O Hf Hf O Hf O Hf Hf Hf Hf O Hf O O Hf O O O Hf Hf Hf O O O O O O O O O O O O Hf Hf O Hf Hf O O O Hf O O Hf O O O O O Hf O O O O O O Hf O O Hf O O O O Hf O Sn Sn O Ca O O Sn O O O Ca O O Sn O O Sn O Sn O O", "tags": "0000001010011001100101110011100000010111111100110101001010111010101111111112112222111122112121221122222111122212112212111111212121221221221122221111111111111111111111", "positions_angstrom": [[5.554, 1.892, 6.203], [6.562, 4.452, 5.695], [10.26, 9.547, 7.641], [0.335, 1.472, 8.759], [4.855, 10.169, 7.568], [3.696, 0.195, 5.227], [9.069, 4.989, 11.969], [0.95, 10.071, 5.314], [1.389, 8.295, 12.534], [6.982, 8.707, 7.669], [5.445, 3.518, 6.497], [2.385, 5.196, 12.901], [9.378, 0.904, 14.742], [2.313, 3.588, 6.131], [0.058, 5.784, 7.906], [3.458, 7.413, 9.631], [0.577, 3.407, 12.432], [0.138, 5.9, 6.292], [1.889, 1.726, 8.363], [7.12, 8.313, 12.65], [4.656, 7.613, 8.473], [2.096, 6.842, 8.968], [0.992, 7.816, 14.054], [7.938, 3.433, 9.271], [2.177, 0.62, 5.687], [10.296, 10.442, 8.969], [6.674, 1.463, 10.458], [6.817, 1.268, 14.814], [3.382, 1.747, 17.954], [8.821, 9.131, 5.61], [3.919, 3.954, 6.04], [5.776, 3.847, 8.087], [0.394, 7.495, 5.942], [2.238, 0.575, 7.296], [6.264, 9.827, 5.427], [8.261, 2.049, 14.863], [7.304, 8.705, 6.055], [6.138, 0.064, 11.061], [0.752, 6.03, 9.386], [10.416, 6.61, 13.537], [8.752, 0.537, 9.328], [6.514, 5.589, 10.16], [2.959, 8.745, 10.45], [1.767, 4.272, 11.706], [7.601, 5.665, 6.137], [6.919, 4.729, 8.891], [8.146, 1.948, 9.959], [7.833, 5.686, 15.145], [7.612, 5.646, 7.76], [5.941, 7.406, 12.016], [9.173, 5.46, 5.691], [8.72, 3.154, 13.721], [2.057, 3.175, 7.679], [10.387, 9.056, 6.098], [0.477, 9.602, 10.183], [5.102, 0.3, 6.083], [5.487, 6.014, 11.346], [5.566, 8.991, 8.433], [1.229, 4.716, 10.243], [1.662, 9.319, 11.295], [9.45, 3.442, 12.295], [7.103, 7.134, 5.6], [5.47, 4.823, 12.427], [1.957, 2.213, 5.265], [9.634, 6.516, 12.048], [1.336, 4.87, 5.781], [5.822, 9.476, 9.916], [8.501, 7.626, 12.189], [7.178, 9.822, 12.052], [10.363, 6.77, 10.576], [2.843, 1.466, 9.633], [9.05, 2.308, 11.259], [3.156, 5.57, 19.646], [4.916, 4.467, 19.979], [8.294, 6.98, 20.118], [1.332, 7.25, 22.241], [4.704, 9.759, 19.738], [8.246, 4.414, 19.682], [8.332, 5.884, 23.716], [10.082, 4.585, 23.345], [4.835, 2.001, 22.244], [4.835, 5.881, 23.713], [10.107, 5.396, 19.595], [8.378, 1.732, 20.112], [1.504, 3.072, 17.843], [8.431, 8.23, 18.341], [6.58, 9.833, 23.343], [6.585, 4.588, 23.343], [10.328, 9.403, 18.013], [6.556, 0.206, 19.674], [6.581, 8.361, 21.951], [1.449, 4.438, 19.581], [1.332, 1.999, 22.245], [1.382, 6.907, 20.19], [1.331, 8.69, 23.766], [8.33, 0.632, 23.72], [4.672, 8.44, 18.044], [10.075, 0.395, 19.642], [10.08, 9.835, 23.344], [3.083, 3.11, 21.959], [10.083, 3.111, 21.957], [8.329, 8.69, 23.763], [4.836, 3.441, 23.77], [6.556, 9.131, 18.295], [1.326, 9.682, 20.043], [8.417, 9.669, 19.814], [4.836, 7.02, 19.783], [4.829, 0.632, 23.715], [10.082, 8.36, 21.953], [3.082, 8.362, 21.953], [6.356, 4.234, 17.796], [8.332, 7.249, 22.238], [2.954, 5.749, 16.225], [2.86, 9.44, 18.002], [4.831, 7.249, 22.239], [3.084, 4.585, 23.346], [1.279, 1.737, 19.785], [1.333, 5.88, 23.714], [3.576, 2.132, 13.701], [6.641, 5.673, 19.607], [10.15, 6.87, 18.208], [3.39, 4.298, 17.918], [1.311, 8.194, 18.658], [1.486, 4.359, 16.23], [8.333, 3.442, 23.77], [8.394, 9.376, 16.482], [10.08, 5.832, 21.758], [6.477, 1.645, 18.226], [8.332, 1.998, 22.245], [4.761, 1.711, 20.173], [1.332, 3.439, 23.773], [3.075, 0.583, 21.759], [8.326, 2.985, 16.182], [3.082, 5.834, 21.759], [10.078, 0.583, 21.76], [3.009, 0.397, 19.594], [4.832, 8.689, 23.767], [6.58, 0.583, 21.759], [8.268, 2.845, 18.246], [2.709, 6.823, 18.0], [1.329, 0.63, 23.718], [6.584, 5.833, 21.756], [6.585, 3.112, 21.956], [3.081, 9.836, 23.344], [4.04, 6.299, 10.658], [6.309, 5.627, 16.231], [6.74, 9.899, 15.522], [7.176, 6.648, 17.872], [9.764, 4.779, 15.411], [0.536, 9.039, 15.03], [4.942, 9.762, 16.308], [4.895, 2.975, 18.575], [9.446, 1.223, 17.885], [2.085, 7.018, 14.983], [3.145, 3.413, 11.437], [3.269, 0.781, 15.727], [10.075, 3.89, 18.063], [4.496, 4.741, 15.242], [10.206, 10.494, 16.25], [1.884, 0.194, 12.107], [4.819, 0.374, 11.904], [3.982, 4.042, 13.414], [6.839, 8.441, 14.228], [3.25, 1.451, 11.599], [4.801, 6.846, 16.668], [1.232, 1.331, 16.58]]}, "structure_after_r2SCAN": {"cell_angstrom": [10.5, 10.5, 29.0], "elements": "O O O O O O O O O O Si O O Si O Si O Si Si Si O O Si O Si Si O O O O O O O O O Si Si Si Si O O O O Si Si Si Si O O O O O O Si O Si Si Si O Si Si O O O Si O O O O O O O Hf O O Hf O O O Hf Hf O Hf O Hf Hf Hf Hf O Hf O O Hf O O O Hf Hf Hf O O O O O O O O O O O O Hf Hf O Hf Hf O O O Hf O O Hf O O O O O Hf O O O O O O Hf O O Hf O O O O Hf O Sn Sn O Ca O O Sn O O O Ca O O Sn O O Sn O Sn O O", "tags": "0000001010011001100101110011100000010111111100110101001010111010101111111112112222111122112121221122222111122212112212111111212121221221221122221111111111111111111111", "positions_angstrom": [[5.554, 1.892, 6.203], [6.562, 4.452, 5.695], [10.26, 9.547, 7.641], [0.335, 1.472, 8.759], [4.855, 10.169, 7.568], [3.696, 0.195, 5.227], [8.934, 5.093, 11.541], [0.95, 10.071, 5.314], [1.46, 8.191, 12.299], [6.982, 8.707, 7.669], [5.445, 3.518, 6.497], [2.458, 5.232, 13.059], [9.195, 1.149, 14.183], [2.313, 3.588, 6.131], [0.058, 5.784, 7.906], [3.426, 7.431, 9.565], [0.347, 3.772, 12.628], [0.138, 5.9, 6.292], [1.889, 1.726, 8.363], [6.898, 8.223, 12.59], [4.656, 7.613, 8.473], [2.029, 6.965, 8.906], [0.797, 7.921, 13.756], [7.914, 3.436, 9.264], [2.177, 0.62, 5.687], [10.296, 10.442, 8.969], [6.835, 1.489, 10.606], [6.578, 1.381, 14.391], [3.217, 1.85, 17.382], [8.821, 9.131, 5.61], [3.919, 3.954, 6.04], [5.776, 3.847, 8.087], [0.394, 7.495, 5.942], [2.238, 0.575, 7.296], [6.264, 9.827, 5.427], [7.994, 2.198, 14.36], [7.304, 8.705, 6.055], [6.126, 0.113, 11.059], [0.688, 6.172, 9.356], [10.241, 6.724, 13.207], [8.749, 0.514, 9.287], [6.47, 5.692, 10.062], [3.046, 8.811, 10.358], [1.631, 4.464, 11.864], [7.601, 5.665, 6.137], [6.919, 4.729, 8.891], [8.232, 1.953, 9.919], [7.747, 5.75, 14.53], [7.612, 5.646, 7.76], [5.688, 7.348, 11.974], [9.173, 5.46, 5.691], [8.206, 3.269, 13.155], [2.057, 3.175, 7.679], [10.387, 9.056, 6.098], [0.523, 9.633, 10.149], [5.102, 0.3, 6.083], [5.369, 5.971, 11.207], [5.566, 8.991, 8.433], [1.139, 5.007, 10.423], [1.73, 9.325, 11.194], [9.316, 3.601, 12.04], [7.103, 7.134, 5.6], [5.435, 4.663, 12.14], [1.957, 2.213, 5.265], [9.426, 6.62, 11.749], [1.336, 4.87, 5.781], [5.898, 9.527, 9.891], [8.241, 7.655, 11.932], [6.954, 9.801, 12.193], [10.172, 7.004, 10.335], [2.875, 1.467, 9.593], [9.371, 2.388, 11.0], [3.026, 5.664, 19.064], [4.78, 4.556, 19.395], [8.162, 7.111, 19.497], [1.182, 7.369, 21.616], [4.536, 9.859, 19.112], [8.122, 4.545, 19.134], [8.181, 6.004, 23.092], [9.932, 4.704, 22.721], [4.684, 2.12, 21.619], [4.684, 6.001, 23.088], [9.964, 5.534, 18.986], [8.198, 1.841, 19.512], [1.369, 3.171, 17.3], [8.292, 8.36, 17.744], [6.43, 9.953, 22.718], [6.434, 4.708, 22.719], [10.167, 9.521, 17.425], [6.398, 0.311, 19.057], [6.43, 8.481, 21.326], [1.3, 4.555, 18.994], [1.181, 2.119, 21.62], [1.207, 7.025, 19.558], [1.18, 8.809, 23.141], [8.18, 0.751, 23.096], [4.486, 8.525, 17.444], [9.926, 0.489, 19.046], [9.93, 9.955, 22.719], [2.933, 3.23, 21.335], [9.932, 3.231, 21.333], [8.179, 8.81, 23.138], [4.685, 3.561, 23.146], [6.394, 9.226, 17.668], [1.18, 9.77, 19.415], [8.252, 9.787, 19.211], [4.712, 7.117, 19.194], [4.678, 0.751, 23.091], [9.932, 8.48, 21.329], [2.932, 8.482, 21.329], [6.248, 4.363, 17.268], [8.181, 7.369, 21.614], [2.854, 5.797, 15.674], [2.68, 9.556, 17.357], [4.681, 7.369, 21.614], [2.933, 4.704, 22.721], [1.122, 1.843, 19.208], [1.182, 6.0, 23.089], [3.508, 2.084, 13.548], [6.495, 5.779, 19.005], [10.003, 6.965, 17.547], [3.252, 4.385, 17.369], [1.156, 8.288, 18.005], [1.381, 4.44, 15.711], [8.183, 3.562, 23.146], [8.244, 9.595, 15.942], [9.929, 5.952, 21.134], [6.328, 1.734, 17.594], [8.182, 2.118, 21.621], [4.63, 1.811, 19.548], [1.181, 3.558, 23.149], [2.924, 0.703, 21.134], [8.139, 3.14, 15.661], [2.932, 5.954, 21.135], [9.927, 0.702, 21.136], [2.85, 0.492, 18.989], [4.681, 8.809, 23.142], [6.429, 0.703, 21.135], [8.107, 2.99, 17.708], [2.619, 6.914, 17.439], [1.179, 0.75, 23.093], [6.433, 5.953, 21.131], [6.434, 3.231, 21.332], [2.93, 9.956, 22.719], [3.909, 6.228, 10.546], [6.248, 5.794, 15.65], [6.527, 10.025, 15.082], [7.086, 6.751, 17.266], [9.68, 4.91, 15.081], [0.308, 9.268, 14.49], [4.721, 9.834, 15.773], [4.767, 3.078, 17.954], [9.27, 1.357, 17.328], [1.768, 7.222, 14.833], [2.852, 3.449, 11.432], [2.953, 0.634, 15.285], [9.918, 4.031, 17.46], [4.526, 4.71, 14.944], [9.987, 10.707, 15.696], [1.908, 0.138, 12.114], [4.761, 0.489, 11.768], [4.021, 3.933, 13.224], [6.631, 8.272, 14.176], [3.148, 1.487, 11.532], [4.679, 6.945, 16.081], [1.027, 1.472, 16.063]]}, "run_times": ["melt and quench of 2 cells with the learned potential PET-MAD, 64 runs (166 atoms): 2,030 to 5,473 s each on 4 vCPUs (AMD EPYC, Intel Xeon).", "r²SCAN relaxation, 126 runs (166 atoms): 122 to 878 s each on 16 vCPUs (AMD EPYC, Intel Xeon).", "HSE06 single point, 4 runs (166 atoms): 543 to 712 s each on 16 vCPUs (AMD EPYC, Intel Xeon)."]}